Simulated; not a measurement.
{"formula": "C12H16Br4CuN2", "space_group": "P-1", "property": "refractive index and optical absorption", "method": {"name": "r²SCAN+rVV10 by independent particles, moved to HSE06's gap, without excitons, local fields, phonons or spin–orbit coupling", "program": "dft", "known_error": "We have no test on magnets, and in our tests on 54 other crystals with direct gaps over 1.2 eV, it missed the refractive index measured below the gap by 3% on average."}, "notes": ["The onsets share the error of HSE06's gap. In our tests on 44 magnetic insulators of 3d metals, HSE06 missed the measured gap, mostly an edge of absorption, by 0.7 eV on average, and was usually too wide.", "Coordinates of k are in the reciprocal axes of the conventional cell.", "The remaining notes are on the crystal's structure and ground state.", "r²SCAN binds monovalent Cu in halides too weakly against divalent Cu and the metal, by 0.3 to 0.5 eV for each Cu atom in our tests against measurement. So it makes the real CuCl, CuBr and CuI unstable, and halides with less Cu too stable.", "Without a U, the gap in r²SCAN+rVV10 of a compound with moments on an open d shell can be several times too narrow.", "r²SCAN+rVV10 can choose the wrong magnetic order, or give one to a crystal that really has none."], "caution": "Some of these results are doubtful; see the notes after them.", "values": {"refractive_index_at_long_wavelengths": 1.76, "electronic_permittivity": 3.11, "refractive_index_at_589_nm": 1.86, "refractive_index_at_589_nm_by_polarisation": {"at 13° from c": 1.76, "at 10° from a": 1.86, "at 27° from b": 1.95}, "birefringence_at_long_wavelengths": 0.118, "birefringence_at_589_nm": 0.189, "abbe_number": null, "onset_of_direct_absorption_at_1_per_μm_eV": 2.28, "onset_above_band_gap_eV": 0.02, "onset_of_direct_absorption_at_10_per_μm_eV": 2.92, "direct_absorption_at_589_nm_per_μm": 0, "efficiency_of_an_ideal_solar_cell_0.5_μm_thick_by_direct_absorption_percent": 11.6}, "structure": {"cell": {"a": 8.043, "b": 9.334, "c": 12.69, "alpha": 98.11, "beta": 92.02, "gamma": 114.48}, "sites": [["N", "2i", 0.1723, 0.278, 0.3992], ["N", "2i", 0.2549, 0.7058, 0.1166], ["H", "2i", 0.0448, 0.0718, 0.2875], ["H", "2i", 0.1322, 0.3406, 0.3516], ["H", "2i", 0.1791, 0.976, 0.0047], ["H", "2i", 0.1328, 0.6627, 0.1495], ["H", "2i", 0.1386, 0.9109, 0.399], ["H", "2i", 0.154, 0.152, -0.0089], ["H", "2i", 0.1866, 0.4892, 0.018], ["H", "2i", 0.3017, 0.0412, 0.6752], ["H", "2i", 0.2704, 0.1476, 0.1093], ["H", "2i", 0.2907, 0.8973, 0.5637], ["H", "2i", 0.3024, 0.4812, 0.5131], ["H", "2i", 0.3717, 0.9524, 0.8651], ["H", "2i", 0.415, 0.3412, 0.6319], ["H", "2i", 0.3289, 0.9253, 0.2123], ["H", "2i", 0.4954, 0.0743, 0.6061], ["H", "2i", 0.4759, 0.5937, 0.9297], ["Cu", "2i", 0.1214, 0.5173, 0.7326], ["C", "2i", 0.1259, 0.1227, 0.3644], ["C", "2i", 0.1802, 0.0373, 0.4267], ["C", "2i", 0.2467, 0.1059, 0.0229], ["C", "2i", 0.2739, 0.3562, 0.4925], ["C", "2i", 0.2863, 0.1134, 0.5249], ["C", "2i", 0.2899, 0.6108, 0.0396], ["C", "2i", 0.3339, 0.2764, 0.5565], ["C", "2i", 0.3452, 0.0245, 0.5954], ["C", "2i", 0.3716, 0.8591, 0.1506], ["C", "2i", 0.422, 0.1707, 0.9737], ["C", "2i", 0.4651, 0.0764, 0.8933], ["C", "2i", 0.4512, 0.6705, 0.9933], ["Br", "2i", 0.0261, 0.7021, 0.8352], ["Br", "2i", 0.1426, 0.2945, 0.8012], ["Br", "2i", 0.1555, 0.6291, 0.3821], ["Br", "2i", 0.4271, 0.6879, 0.7155]], "relaxed_in": "r²SCAN+rVV10", "starting_structure": "a measured one from the Crystallography Open Database"}, "ground_state": {"method": "r²SCAN+rVV10", "program": "dft", "energy_above_hull_meV_per_atom": 140, "magnetic_order": "antiferromagnetic", "kind_of_order_is_decided_in_this_method": false}, "notes_on_the_results": {"notes": ["Every transition is moved up by 1.41 eV, which makes the least direct gap 2.28 eV, as in HSE06. That is also its band gap, to within 0.02 eV.", "The transition across r²SCAN+rVV10's least direct gap, at the zone-boundary point k = (0, 0, 0.5), is weak: its Kane energy 2|p|²/m is 0.02 eV, as a mean over polarisations. No transition at that point up to 3.0 eV higher has a mean Kane energy of 1 eV.", "Some polarisation reaches 1 per μm at 2.28 eV, and each has done so by 2.44 eV. But they don't all reach it at once until 3.04 eV.", "Up to 9 eV, the mean ε₂, smoothed by 0.1 eV, has 6 peaks, of which the lowest in energy and the most prominent are 0.65 at 3.0 eV, 1.2 at 4.7 eV, 4.1 at 6.6 eV and 3.0 at 7.3 eV.", "The mean index doesn't rise from 656 nm to 486, where it is 1.82 and 1.78, so it has no Abbe number.", "Sunlight (AM1.5G) offers 9.5 mA/cm² above the band gap of 2.27 eV, of which a film 500 nm thick on a mirror, with no reflection at its front, absorbs 6.4. With only the radiative loss of a perfect absorber with that gap, a film's efficiency would be 11.6%. That is as uncertain as the absorption near the edge.", "The shift exceeds the gap that it corrects, so the strength of the absorption near the edge is uncertain. Where that absorption is strong, the index is uncertain too, even at long wavelengths. In a magnet one shift for all transitions is crude, and those within an ion's own shell, which colour many such crystals, are missing. Local fields, which are strong in a molecule or a molecular ion, would lower the index most along its bonds, and can halve the birefringence.", "The remaining notes are on the crystal's structure and ground state.", "Its volume ends 9% smaller than in the measured structure from which it began. The calculation leaves out thermal and zero-point expansion.", "The magnetic order is undecided, since the lowest states are too close to rank with confidence."]}, "run_times": {"this_property": ["HSE06 single point with band energies (70 atoms, 8 k-points, bands at 4 k-points, spin-polarised): 2.1 min on 32 vCPUs (Intel Xeon).", "r²SCAN+rVV10 single point with independent-particle optics (70 atoms, 60 k-points, 312 bands, k·p interpolation between the k-points, spin-polarised): 7.5 min on 16 vCPUs (Intel Xeon).", "r²SCAN+rVV10 single point with independent-particle optics (70 atoms, 60 k-points, 1 k-point for the optics, 87 empty bands, spin-polarised): 6.2 min on 16 vCPUs (Intel Xeon).", "Together these used 4.8 vCPU-hours."]}}